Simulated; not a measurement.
{"formula": "CsGeBr3", "space_group": "R3m", "property": "an insulator's gap by self-consistent GW, with excitons in the screening", "method": {"name": "QSGW with the vertex, starting from the crystal as relaxed in r²SCAN+rVV10", "program": "VASP 6.6.1; our DFT code", "as_run": ["QSGW with the vertex, by VASP on top of our DFT code's G₀W₀, on the structure that r²SCAN+rVV10 relaxed in our DFT code, without spin–orbit coupling or phonons. Starting from HSE06, the levels and orbitals are iterated in both G and the screening, first plainly and then with the attraction between electrons and holes in the screening."], "by_quantity": ["band gap, least direct gap: QSGW with the vertex"], "in_general": "Quasiparticle self-consistent GW, with a vertex that adds the attraction between electrons and holes to its screening, and so removes most of plain QSGW's excess. A like method missed measured gaps by 0.3 eV on average over 101 crystals (Großmann and colleagues, 2025). Spin–orbit coupling and phonons, which both narrow gaps, are left out. Our DFT code calculates the first step and VASP the further cycles. Our own scripts extrapolate the first step in plane waves and k-points, add the cycles' change, corrected for their coarse mesh, and interpolate onto denser bands.", "caveats": ["The vertex's step is from 16 k-points, with 17 filled bands and 36 empty ones. The numerical error is about ±0.17 eV, its largest part from the vertex's bands and cycles."]}, "notes": ["QSGW with the vertex, by VASP on top of our DFT code's G₀W₀, on the structure that r²SCAN+rVV10 relaxed in our DFT code, without spin–orbit coupling or phonons. Starting from HSE06, the levels and orbitals are iterated in both G and the screening, first plainly and then with the attraction between electrons and holes in the screening.", "The attraction between electrons and holes makes the electrons screen more strongly, and that is what narrows the gap."], "values": {"band_gap_by_QSGW_with_the_vertex_in_eV": 2.41, "least_direct_gap_by_QSGW_with_the_vertex_in_eV": 2.41}, "structure": {"cell": {"a": 7.827, "c": 9.849}, "sites": [["Cs", "3a", 0, 0, 0], ["Ge", "3a", 0, 0, 0.4767], ["Br", "9b", 0.1606, 0.8394, 0.3423]], "relaxed_in": "r²SCAN+rVV10", "starting_structure": "a calculated one from the Materials Project"}, "notes_on_the_results": {"notes": ["Band gap by QSGW with the vertex: 2.41 eV, direct, at the zone-boundary point k = (0, 0, 1.5). Here k is in the reciprocal axes of the conventional cell.", "Between the two edge states HSE06 gives a gap of 1.53 eV, one step of GW from it gives 2.36, QSGW gives 2.70 and QSGW with the vertex gives 2.41."], "on_the_method": {"uncertainty_of_the_calculation": {"band gap": "0.17 eV"}}}, "run_times": {"this_calculation": ["Our DFT code, G₀W₀@HSE06 quasiparticle energies with their ground state (5 atoms, 32 k-points, 418 bands, 100 eV screening cutoff): 54 s on 4 vCPUs (AMD EPYC).", "Our DFT code, G₀W₀@HSE06 quasiparticle energies with their ground state (5 atoms, 80 k-points, 418 bands, 100 eV screening cutoff): 29 s on 16 vCPUs (AMD EPYC).", "Our DFT code, G₀W₀@HSE06 quasiparticle energies with their ground state (5 atoms, 6×6×6 k-mesh, 418 bands, 100 eV screening cutoff): 49 s on 60 vCPUs (AMD EPYC).", "Our DFT code, G₀W₀@r²SCAN quasiparticle energies with their ground state, 4 runs (5 atoms, 2 k-points): from 5 s (418 bands, 100 eV screening cutoff) to 54 s (1,695 bands, 260 eV screening cutoff) on 4 vCPUs (AMD EPYC), summing to 90 s.", "Our DFT code, r²SCAN+rVV10 single point with band energies, 2 runs (5 atoms, 54 k-points): 4 s (bands at 2 k-points) and 6 s (bands at 36 k-points) on 4 vCPUs (AMD EPYC)."]}}